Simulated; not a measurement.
{"formula": "Ti6Ru7Al16", "space_group": "Fm-3m", "property": "relaxed structure and formation energy", "method": {"name": "r²SCAN", "program": "dft", "known_error": "On alloys and other crystals with few anions or none in our tests, it missed measured formation enthalpies by 0.05 eV per atom and volumes by 1.5% on average. Its competing phases and elements may have used one too. Put on one zero, their energies agreed within 0.13 meV per atom in nine of ten, but about one magnetic run in fifty ended in another state."}, "notes": ["A learned potential took the relaxation's first steps, and DFT finished it. No distortion of lower symmetry was looked for, except any that an order of spins or orbitals brings, so the crystal may be unstable against one.", "The hull is built from a list of measured and predicted phases of these elements, in the same method. Most of those were relaxed by a learned potential and then loosely by DFT, which in a few left the potential's cell as it was.", "In our tests the cohesive energies of 22 transition metals missed by 0.4 eV per atom on average, and a compound carries its elements' errors in proportion.", "The states at the Fermi level are averaged over about 0.1 eV.", "A label such as Ru1 counts that element's sites, in the structure's order.", "The formation energy is relative to ω-Ti (lower in r²SCAN than its usual form), hcp Ru and fcc Al.", "Our list of phases has no other structure of this formula, so none was compared.", "r²SCAN can give a metal moments that are too large, or that the real one lacks, and can choose the wrong order."], "caution": "Some of these results are doubtful; see the notes after them.", "values": {"formation_energy_eV_per_atom": -0.591, "energy_above_hull_meV_per_atom": 97, "cohesive_energy_eV_per_atom": 5.06, "band_gap_eV": 0.0, "states_at_fermi_level_per_eV_per_atom": 0.57, "unenhanced_sommerfeld_coefficient_mJ_per_K2_per_mol_of_atoms": 1.35, "density_g_per_cm3": 5.38, "volume_Å3_per_atom": 15.17, "magnetic_order": "antiferromagnetic", "kind_of_order_is_decided_in_this_method": false, "net_moment_μB_per_formula_unit": 0.0, "dimensions_of_bonding": 3, "is_polar": false, "nearest_neighbours_Å": {"Ru–Al": 2.47, "Ti–Al": 2.78}, "neighbours": {"Ti": "8 Al (4 at 2.78 and 4 at 2.90 Å), 4 Ru at 3.06 Å and 4 Ti at 3.58 Å [1 more Ru at 3.51 Å]", "Ru1": "8 Al at 2.51 Å [cube]", "Ru2": "8 Al (4 at 2.47 and 4 at 2.65 Å) and 4 Ti at 3.06 Å [icosahedron]", "Al1": "4 Ru (1 at 2.51 and 3 at 2.65 Å), 6 Al (3 at 2.75 and 3 at 2.90 Å) and 3 Ti at 2.90 Å", "Al2": "3 Ru at 2.47 Å, 6 Al (3 at 2.75 and 3 at 3.12 Å) and 3 Ti at 2.78 Å [distorted icosahedron]"}, "lowest_mixture_of_other_formulas": [{"formula": "TiRu2Al2", "space_group": "I4/mmm", "share_of_atoms": 0.431, "formation_energy_eV_per_atom": -0.831, "structure_is_from": "our own calculations"}, {"formula": "TiAl2", "space_group": "I4_1/amd", "share_of_atoms": 0.362, "formation_energy_eV_per_atom": -0.471, "structure_is_from": "the Materials Project"}, {"formula": "RuAl2", "space_group": "Fddd", "share_of_atoms": 0.207, "formation_energy_eV_per_atom": -0.769, "structure_is_from": "the Materials Project"}], "energy_above_that_mixture_meV_per_atom": 97}, "structure": {"cell": {"a": 12.073}, "sites": [["Ti", "24e", 0.2905, 0, 0], ["Ru", "4a", 0, 0, 0], ["Ru", "24d", 0, 0.25, 0.25], ["Al", "32f", 0.12, 0.12, 0.12], ["Al", "32f", 0.3414, 0.3414, 0.3414]], "relaxed_in": "r²SCAN", "before_relaxation": {"source": "a calculated one from the Materials Project", "space_group": "Fm-3m", "cell": {"a": 12.181}, "sites": [["Ti", "24e", 0.2924, 0, 0], ["Ru", "4a", 0, 0, 0], ["Ru", "24d", 0, 0.25, 0.25], ["Al", "32f", 0.1202, 0.1202, 0.1202], ["Al", "32f", 0.3425, 0.3425, 0.3425]]}}, "notes_on_the_results": {"notes": ["The relaxed crystal is itself among the listed phases, one from the Materials Project, and the Materials Project or the COD lists a sample in its space group.", "The magnetic order is undecided, since the lowest states are too close to rank with confidence.", "In its magnetic order, a distortion strains the crystal by up to 0.2% and shifts atoms by up to 0.01 Å, which is averaged out in the structure that is given."]}, "run_times": {"relaxation_and_ground_state": ["The learned potential PET-MAD, first guess at the structure, which DFT may not use (29 atoms): 15 s on 4 vCPUs (AMD EPYC).", "r²SCAN single point, 3 runs (29 atoms): from 9 s (4×4×4 k-mesh, light settings) to 18 s (4×4×4 k-mesh, spin-polarised, light settings) on 4 vCPUs (AMD EPYC), summing to 41 s.", "r²SCAN single point, 6 runs (spin-polarised): from 13 s (29 atoms, 6×6×6 k-mesh) to 61 s (58 atoms, 108 k-points) on 16 vCPUs (AMD EPYC), summing to 2.6 min.", "r²SCAN relaxation, 2 runs (spin-polarised): 35 s (29 atoms, 5×5×5 k-mesh, 7 steps) and 98 s (58 atoms, 75 k-points, 5 steps) on 16 vCPUs (AMD EPYC).", "r²SCAN single point, 7 runs (spin-polarised, light settings): from 26 s to 3.9 min (both of those: 29 atoms, 4×4×4 k-mesh) on 16 vCPUs (AMD EPYC), summing to 8.5 min.", "r²SCAN single point with band energies (58 atoms, 108 k-points, bands at 39 k-points, spin-polarised): 98 s on 16 vCPUs (AMD EPYC).", "Together these used 4.1 vCPU-hours."]}}